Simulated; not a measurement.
{"formula": "Mn4AuGeN2", "space_group": "P-6m2", "property": "relaxed structure and formation energy", "method": {"name": "r²SCAN", "program": "dft", "known_error": "On magnetic metals in our tests, it missed measured formation enthalpies by 0.08 eV per atom and volumes by 2% on average. Its competing phases and elements may have used any of our builds. Put on one zero, their energies agreed within 0.13 meV per atom in nine of ten, but about one magnetic run in fifty ended in another state."}, "notes": ["A learned potential took the relaxation's first steps, and DFT finished it. No distortion of lower symmetry was looked for, except any that an order of spins or orbitals brings, so the crystal may be unstable against one.", "The values with spin–orbit coupling rest on a further run, with no atom moved and the spins started along c. All the others leave it out.", "The hull is built from a list of measured and predicted phases of these elements, in the same method. Most of those were relaxed by a learned potential and then loosely by DFT, which in a few left the potential's cell as it was.", "In our tests the cohesive energies of 22 transition metals missed by 0.4 eV per atom on average, and a compound carries its elements' errors in proportion.", "The states at the Fermi level are averaged over about 0.1 eV.", "A label such as Mn1 counts that element's sites, in the structure's order.", "Our list of phases has no other structure of this formula, so none was compared.", "r²SCAN can give a metal moments that are too large, or that the real one lacks, and can choose the wrong order.", "r²SCAN's large moments on Mn made several metals' volumes over 5% too large in our tests."], "values": {"formation_energy_eV_per_atom": -0.401, "energy_above_hull_meV_per_atom": 61, "cohesive_energy_eV_per_atom": 4.13, "band_gap_eV": 0.0, "states_at_fermi_level_per_eV_per_atom": 0.32, "unenhanced_sommerfeld_coefficient_mJ_per_K2_per_mol_of_atoms": 0.74, "density_g_per_cm3": 8.5, "volume_Å3_per_atom": 12.63, "magnetic_order": "antiferromagnetic", "kind_of_order_is_decided_in_this_method": true, "net_moment_μB_per_formula_unit": 0.0, "formation_energy_with_spin_orbit_eV_per_atom": -0.404, "band_gap_with_spin_orbit_eV": 0.0, "states_at_fermi_level_with_spin_orbit_per_eV_per_atom": 0.32, "dimensions_of_bonding": 3, "is_polar": false, "nearest_neighbours_Å": {"Mn–N": 2.07, "Mn–Ge": 2.66, "Mn–Au": 2.8}, "neighbours": {"Mn1": "3 N at 2.07 Å, 3 Ge at 2.66 Å and 9 Mn (3 at 2.86 and 6 at 3.00 Å)", "Mn2": "3 N at 2.07 Å, 3 Au at 2.80 Å and 9 Mn (3 at 2.86 and 6 at 3.00 Å)", "Au": "6 Mn at 2.80 Å and 6 Au at 3.00 Å [anticuboctahedron]", "Ge": "6 Mn at 2.66 Å and 6 Ge at 3.00 Å [anticuboctahedron]", "N": "6 Mn at 2.07 Å [NMn₆ octahedron]"}, "lowest_mixture_of_other_formulas": [{"formula": "Mn3AuN", "space_group": "Pm-3m", "share_of_atoms": 0.625, "formation_energy_eV_per_atom": -0.504, "structure_is_from": "the Materials Project"}, {"formula": "MnN", "space_group": "Fm-3m", "share_of_atoms": 0.25, "formation_energy_eV_per_atom": -0.587, "structure_is_from": "the Materials Project"}, {"formula": "Ge", "share_of_atoms": 0.125}], "energy_above_that_mixture_meV_per_atom": 61}, "structure": {"cell": {"a": 2.998, "c": 12.982}, "sites": [["Mn", "2g", 0, 0, 0.3441], ["Mn", "2h", "1/3", "2/3", 0.1691], ["Au", "1a", 0, 0, 0], ["Ge", "1d", "1/3", "2/3", 0.5], ["N", "2i", "2/3", "1/3", 0.2565]], "relaxed_in": "r²SCAN", "before_relaxation": {"source": "a calculated one from the Open Quantum Materials Database", "space_group": "P-6m2", "cell": {"a": 2.904, "c": 12.475}, "sites": [["Mn", "2g", 0, 0, 0.3455], ["Mn", "2h", "1/3", "2/3", 0.1787], ["Au", "1a", 0, 0, 0], ["Ge", "1d", "1/3", "2/3", 0.5], ["N", "2i", "2/3", "1/3", 0.2596]]}}, "notes_on_the_results": {"notes": ["Through its 3 N, each Mn shares edges with 3 Mn, and corners with 9 Mn (Mn–N–Mn 93 to 180°). That count leaves out Au and Ge.", "The formation energy is relative to antiferromagnetic δ-Mn (lower in r²SCAN than its usual form), fcc Au, diamond Ge and N₂ molecules.", "In its magnetic order, a distortion strains the crystal by up to 0.8% and shifts atoms by up to 0.09 Å, which is averaged out in the structure that is given. Before that averaging, Mn1 has 3 N (1 at 2.00 and 2 at 2.11 Å); Mn2 has 3 N (1 at 2.00 and 2 at 2.11 Å)."]}, "run_times": {"relaxation_and_ground_state": ["The learned potential PET-OMat, first guess at the structure, which DFT may not use (8 atoms): 9 s on 4 vCPUs (Intel Xeon).", "r²SCAN single point, 11 runs (8 atoms, spin-polarised): from 13 s (588 k-points, light settings) to 28 s (1,156 k-points) on 4 vCPUs, summing to 3.1 min.", "r²SCAN single point, 15 runs (16 atoms, spin-polarised): from 11 s (338 k-points, light settings) to 73 s (648 k-points) on 16 vCPUs (AMD EPYC), summing to 6.2 min.", "r²SCAN relaxation, 5 runs (spin-polarised): from 18 s (8 atoms, 441 k-points, 7 steps) to 59 s (16 atoms, 240 k-points, 9 steps) on 16 vCPUs (AMD EPYC), summing to 2.6 min.", "r²SCAN single point with band energies (16 atoms, 648 k-points, bands at 214 k-points, spin-polarised): 81 s on 16 vCPUs (AMD EPYC).", "r²SCAN single point with density of states (16 atoms, 120 k-points, 960-point k-mesh for the density of states, spin-polarised): 32 s on 16 vCPUs (AMD EPYC).", "r²SCAN+SOC single point with density of states (16 atoms, 120 k-points, 960-point k-mesh for the density of states): 73 s on 16 vCPUs (Intel Xeon).", "Together these used 3.4 vCPU-hours."]}}